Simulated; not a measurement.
{"formula": "Cs2NpI2Br4", "space_group": "I4/mmm", "property": "orbital make-up of the electronic states", "method": {"name": "r²SCAN+U (U = 1 eV on Np), with Löwdin's projections of the states", "program": "dft", "known_error": "We haven't tested it with a U on an f shell, and without a U another choice of orbitals often changes a share by 10 to 60% of itself, and typically moves a centre by 0.1 eV, or by 0.3 for an early metal's d and 0.7 for a metal's p."}, "notes": ["The DFT code projects the states on free atoms' orbitals, made orthogonal by Löwdin's method, and our own script averages over energy, so counts and shares are approximate.", "A shell's centre is the mean energy of the middle 80% of its filled states, over all its element's atoms, and its marks are the means around their 10% and 90% points. Its count includes its share of the bonds, so a formally empty shell has one too.", "Energies are from the valence-band top, and states are counted down to −12 eV, or −17 for Cs 5p, Np 6d, I 5p and Br 4p. A shell may have gaps between its marks, so its centre is a mean and needn't be a level. Weight in a distant band can pull a mark far out, and the centre too.", "The U lowers the filled states of the shell that it acts on and raises the empty ones, so these figures depend on its size.", "In reality the 5f states of Np are much changed by spin–orbit coupling and by correlation, which are left out, so their figures are only a rough guide.", "The shares of the highest filled and the lowest empty state are means over any states that are degenerate with them. Those within 0.3 eV can differ, since a flatter band nearby can outweigh that state.", "The rest of the states lies in shells that aren't named, such as most elements' outer s, or in no orbital, as between the atoms. Most metals' empty p shells aren't projected on, so their neighbours' counts and shares take in part of that weight.", "The empty d shell of Cs isn't projected on, so the other atoms' shares take in part of that weight.", "The d shell of Np is wide enough to take in part of the neighbours' states, so its weight in the filled states can be too high.", "These states are calculated without spin–orbit coupling, which would split Br 4p, Cs 5p and I 5p.", "The remaining notes are on the crystal's structure and ground state.", "The ground state's moments on neptunium are the spins alone, without the orbital moments that spin–orbit coupling brings. The real moments on neptunium, and their order, may be quite different, or they may vanish.", "With spin–orbit coupling a gap in r²SCAN+U is usually too narrow, so it needn't be nearer the real one than the gap without.", "r²SCAN+U can choose the wrong magnetic order, or give one to a crystal that really has none."], "caution": "The crystal's structure or ground state is in some doubt; see the notes after the results.", "values": {"filled_shells": {"Cs 5p": {"electrons_per_atom": 6.0, "centre_eV": -7.09, "lower_mark_eV": -7.1, "upper_mark_eV": -7.1}, "Np 6d": {"electrons_per_atom": 2.3, "centre_eV": null, "lower_mark_eV": null, "upper_mark_eV": -1.4}, "Np 5f": {"electrons_per_atom": 3.9, "centre_eV": -1.08, "lower_mark_eV": -1.8, "upper_mark_eV": -0.3}, "I 5p": {"electrons_per_atom": 5.4, "centre_eV": -0.84, "lower_mark_eV": -2.0, "upper_mark_eV": -0.2}, "Br 4p": {"electrons_per_atom": 5.4, "centre_eV": -1.53, "lower_mark_eV": -2.5, "upper_mark_eV": -0.5}}, "shares_within_0.3_eV_of_the_valence_band_top_percent": {"I 5p": 58, "Br 4p": 30, "Np 5f": 11, "the rest": 1}, "shares_within_0.3_eV_of_the_conduction_band_bottom_percent": {"Np 5f": 82, "Br 4p": 11, "I 5p": 6, "the rest": 1}, "shares_of_the_highest_filled_state_percent": {"I 5p": 65, "Br 4p": 34}, "shares_of_the_lowest_empty_state_percent": {"Np 5f": 82, "I 5p": 11, "Br 4p": 5, "the rest": 2}}, "structure": {"cell": {"a": 8.127, "c": 11.562}, "sites": [["Cs", "4d", 0, 0.5, 0.25], ["Np", "2a", 0, 0, 0], ["I", "4e", 0, 0, 0.2605], ["Br", "8h", 0.2404, 0.2404, 0]], "relaxed_in": "r²SCAN+U (U = 1 eV on Np)", "starting_structure": "a calculated one from the Alexandria database"}, "ground_state": {"method": "r²SCAN+U", "program": "dft", "energy_above_hull_meV_per_atom": 4, "magnetic_order": "antiferromagnetic"}, "notes_on_the_results": {"notes": ["Part of Np 6d lies far down, among the s bands, which pull its lower mark down to −13.1 eV, and can pull its centre too, which comes out at −3.37 eV, so neither is given as a value.", "The highest energy at which Cs 5p holds most of the states is −7.05 eV, and the next band begins 3.95 eV above that.", "The remaining notes are on the crystal's structure and ground state.", "The spins lie 8.1 Å or more apart and hardly couple, so they would be paramagnetic at all but the lowest temperatures.", "The electrons with a U may settle in several states, and this is the lowest that a search found in this cell."]}, "run_times": {"this_property": ["r²SCAN+U single point with density of states (18 atoms, 3×3×3 k-mesh, 245-point k-mesh for the density of states, spin-polarised): 46 s on 16 vCPUs (Intel Xeon)."]}}